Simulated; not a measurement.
{"formula": "Sc2Si2O7", "space_group": "Fd-3m", "property": "band gap under pressure", "method": {"name": "r²SCAN, from cells of slightly less and more volume with the shape and atoms relaxed, at 0 K", "program": "dft", "known_error": "In our tests of r²SCAN on nine mostly stiff crystals without moments, the gap's dE/d ln V was on average 1.0 eV from the measured one and its dE/dP 7 meV per GPa, though a soft crystal's error per GPa can be many times that."}, "notes": ["The remaining notes are on the crystal's structure and ground state.", "The measured crystal that matches it was made under high pressure, and may be only metastable at normal pressure.", "A real form can lie above another if it is made at high pressure or temperature. DFT can also misrank two forms, as r²SCAN puts rutile above anatase, and hcp Co above bcc.", "The gap in r²SCAN is typically 20 to 30% too narrow, by our tests."], "caution": "The crystal's structure or ground state is in some doubt; see the notes after the results.", "values": {"gap_slope_with_pressure_meV_per_GPa": 13.2, "gap_slope_with_log_volume_eV": -3.54, "least_direct_gap_slope_with_log_volume_eV": -3.64, "hydrostatic_bulk_modulus_GPa": 267}, "structure": {"origin_choice": 2, "cell": {"a": 9.286}, "sites": [["Sc", "16c", 0, 0, 0], ["Si", "16d", 0.5, 0.5, 0.5], ["O", "8a", 0.125, 0.125, 0.125], ["O", "48f", 0.4261, 0.125, 0.125]], "relaxed_in": "r²SCAN", "starting_structure": "a measured one from the Crystallography Open Database"}, "ground_state": {"method": "r²SCAN", "program": "dft", "energy_above_hull_meV_per_atom": 68, "band_gap_eV": 4.32, "magnetic_order": "none"}, "notes_on_the_results": {"notes": ["With 2% less and more volume (steps of 0.02 in ln V), and the shape and atoms relaxed, the pressure changes by +5.56 and −5.13 GPa, which is a bulk modulus of 267 GPa.", "The r²SCAN gap changes by +71 meV when squeezed and by −71 meV when stretched, so dE/d ln V is −3.54 eV and dE/dP is 13.2 meV per GPa.", "The least direct gap changes by +73 meV when squeezed and by −73 meV when stretched, so its dE/d ln V is −3.64 eV and its dE/dP is 13.6 meV per GPa.", "The remaining notes are on the crystal's structure and ground state.", "The crystal lies 68 meV per atom above another structure of this formula, a measured one (COD 1528085) in space group C2/m."]}, "run_times": {"this_property": ["r²SCAN relaxation in a fixed cell, 3 runs (22 atoms, 6×6×6 k-mesh): from 5 s (3 steps) to 13 s (1 step) on 16 vCPUs (AMD EPYC), summing to 26 s.", "r²SCAN single point with band energies, 3 runs (22 atoms, 4×4×4 k-mesh, bands at 26 k-points): 13 s each on 4 vCPUs (Intel Xeon), summing to 39 s.", "Together these used 9.5 vCPU-minutes."]}}